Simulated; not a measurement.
{"property": "energy of a planar fault", "host": "Y", "host_structure": "hcp", "fault": "extrinsic stacking fault on (0 0 0 1)", "series": ["The extrinsic stacking fault on (0 0 0 1) in hcp crystals", "Planar faults in hcp Y"], "definition": "The energy is the excess over the perfect crystal, for each unit of the fault's area.", "method": "r²SCAN, with plane waves and PAW, in a periodic cell of 9 atoms with no vacuum, and one fault in its 26 Å. The stacking defines the structure, so none was searched for. The atoms and the cell relaxed along the normal, keeping the threefold symmetry. The plane waves faded out smoothly about a cutoff of 300 eV, with Gaussian smearing of 0.2 eV, and energies are taken to zero width. It was relaxed on 17×17×3 k-points, and its energy is on 30×30×5. r²SCAN gives the perfect crystal a moment of up to 0.64 μB an atom, though it isn't a magnet, so every run was without spin. PBEsol, RPBE and LDA repeated it as single points on r²SCAN's structures, at 300, 300 and 300 eV. The structures were scaled by 0.978 for PBEsol, 1.006 for RPBE and 0.963 for LDA, which brings the pure host to that functional's own volume. There is no spin–orbit coupling, and no vibration or temperature. Neighbours are listed out to 4.34 Å, or to 1.22 times the nearest one's distance if that is more.", "known_errors": "Against measured intrinsic faults in eight fcc metals, three of them from compilations, the median error was 7% (11 mJ/m²) in r²SCAN, 9% in PBEsol and 21% in RPBE. Other stackings weren't checked, nor any hcp metal but Co. Cells half as long again moved 14 faults' energies by 1.2 mJ/m² (0.5%) on average, and at most by 9 (2.5%). A metal's expansion is an estimate, corrected by the finer mesh's stress and a guessed stiffness, and can differ by 0.05 Å from its relaxed structure's.", "fault_energy_mJ_per_m2": {"r2SCAN": 220, "PBEsol": 102, "RPBE": 163, "LDA": 47.5}, "agreement": "The methods agree on the sign. They span 172, or 130% of their mean size.", "at_the_fault_r2SCAN": {"energy_for_each_cell_of_the_plane_meV": 161.2, "area_of_that_cell_ang2": 11.74, "on_the_coarser_mesh_mJ_per_m2": 220, "expansion_along_the_normal_ang": 0.18, "before_relaxing_mJ_per_m2": 230, "layers_by_cubic_or_hexagonal_stacking": "hhhccchhh", "nearest_inequivalent_atoms": [{"element": "Y", "height_ang": -2.92, "stacking": "cubic", "neighbours_ang": "3 Y at 3.584, 3 Y at 3.615, 6 Y at 3.682"}, {"element": "Y", "height_ang": 0.0, "stacking": "cubic", "neighbours_ang": "6 Y at 3.615, 6 Y at 3.682"}]}, "perfect_crystal_r2SCAN": {"space_group": "P6_3/mmc (194)", "unstrained_cell_to_which_the_indices_refer": {"a_ang": 3.682, "b_ang": 3.682, "c_ang": 5.712, "alpha": 90.0, "beta": 90.0, "gamma": 120.0}, "bulk_modulus_at_fixed_shape_and_sites_GPa": 40, "atoms": [{"element": "Y", "neighbours_ang": "6 Y at 3.561, 6 Y at 3.682"}]}, "structure_r2SCAN": {"space_group": "P-3m1 (164)", "cell_ang": [[3.682, 0.0, 0.0], [1.841, 3.189, 0.0], [0.0, 0.0, 25.884]], "atoms_ang": ["Y 0.000 0.000 -0.090", "Y 1.841 1.063 2.768", "Y 0.000 0.000 5.616", "Y 1.841 1.063 8.500", "Y 3.682 2.126 11.425", "Y 0.000 0.000 14.349", "Y 1.841 1.063 17.234", "Y 0.000 0.000 20.081", "Y 1.841 1.063 22.939"]}, "run_times": ["r²SCAN relaxation of the perfect crystal, in the DFT code (2 atoms): 30 s on 8 vCPUs (AMD EPYC).", "r²SCAN relaxation of a fault, with single points of it and of the perfect crystal, in the DFT code (9 atoms): 65 s on 16 vCPUs (Intel Xeon).", "PBEsol search for the perfect crystal's volume, in the DFT code (2 atoms): 18 s on 8 vCPUs (Intel Xeon).", "PBEsol single points on r²SCAN's structures, in the DFT code (9 atoms): 31 s on 16 vCPUs (Intel Xeon).", "RPBE search for the perfect crystal's volume, in the DFT code (2 atoms): 19 s on 8 vCPUs (Intel Xeon).", "RPBE single points on r²SCAN's structures, in the DFT code (9 atoms): 24 s on 16 vCPUs (Intel Xeon).", "LDA search for the perfect crystal's volume, in the DFT code (2 atoms): 19 s on 8 vCPUs (Intel Xeon).", "LDA single points on r²SCAN's structures, in the DFT code (9 atoms): 17 s on 16 vCPUs (Intel Xeon)."]}